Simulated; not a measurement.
{"formula": "InGa3N4", "space_group": "Cm", "property": "core-level binding energy in X-ray photoemission", "of": {"line": "In 3d5/2"}, "method": {"name": "HSE06 without the valence electrons' spin–orbit coupling, with a core electron taken out of one atom in a supercell of 64 atoms, and the valence electrons relaxed (ΔSCF)", "program": "dft", "known_error": "In our tests without moments, this calculation in HSE06 put 15 measured lines of elements past Ti too low by 0.4 to 2.8 eV, so only differences between one element's crystals should be set against measurements."}, "notes": ["The hole leaves the supercell charged. The DFT code adds 0.36 eV for its periodic images, with the electrons' permittivity of 5.9 to 6.2 that it gives in r²SCAN.", "Counted from the valence band's top, an energy tells as much of that top as of the atom's charge, and a spectrum that is counted from the Fermi level would lie higher.", "The energies are the calculation's own, with no measured line to set their scale. In the supercell, the DFT code's search for a lower state of the electrons was off. Satellites, vibrations and surfaces are left out.", "The remaining notes are on the crystal's structure and ground state.", "The gap in r²SCAN is typically 20 to 30% too narrow, by our tests."], "structure": {"cell": {"a": 12.063, "b": 3.266, "c": 5.681, "beta": 117.8}, "sites": [["In", "2a", 0, 0, 0], ["Ga", "2a", 0.2459, 0, 0.5812], ["Ga", "2a", 0.4981, 0, 0.5038], ["Ga", "2a", 0.7542, 0, 0.0913], ["N", "2a", 0.1994, 0, 0.1997], ["N", "2a", 0.4265, 0, 0.7427], ["N", "2a", 0.6864, 0, 0.6925], ["N", "2a", 0.9374, 0, 0.2919]], "relaxed_in": "r²SCAN", "starting_structure": "an ordered model of a disordered alloy, made by putting other elements into a structure from the Materials Project or the Crystallography Open Database and relaxing it with the learned potential PET-OMat"}, "values": {"binding_energy_from_the_valence_band_top_eV": 440.02, "counted_from": "the valence band's top"}, "ground_state": {"method": "r²SCAN", "program": "dft", "energy_above_hull_meV_per_atom": 55, "magnetic_order": "none"}, "notes_on_the_results": {"notes": ["The same calculation in plain r²SCAN gives 442.90 eV. Part of that difference is the core's own, and alike in all of the element's crystals."]}, "run_times": {"this_property": ["HSE06 single point (8 atoms, 64 k-points): 15 s on 16 vCPUs (AMD EPYC).", "r²SCAN DFPT permittivity and Born charges with their ground state (8 atoms, 200 k-points, 1,080-point k-mesh for the density and further k-points of its own for the field's response): 48 s on 16 vCPUs (AMD EPYC).", "pydefect, image-charge correction: 2 s on 4 vCPUs (AMD EPYC).", "HSE06 ΔSCF core-level binding energy from a ground state and a spin-polarised core-hole run (64 atoms, 8 k-points): 13 min on 32 vCPUs (AMD EPYC).", "r²SCAN single point (8 atoms, 64 k-points): 7 s on 4 vCPUs (AMD EPYC).", "r²SCAN ΔSCF core-level binding energy from a ground state and a spin-polarised core-hole run (64 atoms, 8 k-points): 69 s on 16 vCPUs (AMD EPYC).", "Together these used 7.5 vCPU-hours."]}}